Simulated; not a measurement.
{"formula": "RbCe2Br7", "space_group": "Cmmm", "property": "refractive index and optical absorption", "method": {"name": "r²SCAN+U by independent particles, moved to HSE06's gap, without excitons, local fields, phonons or spin–orbit coupling", "program": "dft", "known_error": "We have no test on magnets, and in our tests on 54 other crystals with direct gaps over 1.2 eV, it missed the refractive index measured below the gap by 3% on average."}, "notes": ["Spin–orbit coupling, which is left out, splits a partly filled f shell, and may change the gap and this spectrum markedly.", "The onsets share the error of HSE06's gap. We have no test on such magnets, and in our tests on 44 magnetic insulators of 3d metals HSE06 missed the measured gap by 0.7 eV on average.", "The remaining notes are on the crystal's structure and ground state.", "In our tests on UO₂, CeO₂ and CeF₃, the gap in r²SCAN+U was about 1 to 3 eV too narrow (against the measured gaps in Chen and Kaltsoyannis, J. Phys. Chem. C 126, 11426, 2022; Lukens et al., Chemical Science, 2023; and Itoh et al., Journal of Luminescence, 2009).", "r²SCAN+U can choose the wrong magnetic order, or give one to a crystal that really has none."], "caution": "Some of these results are doubtful; see the notes after them.", "structure": {"cell": {"a": 9.309, "b": 14.766, "c": 5.807}, "sites": [["Rb", "2a", 0, 0, 0], ["Ce", "4j", 0, 0.3004, 0.5], ["Br", "2c", 0.5, 0, 0.5], ["Br", "4i", 0, 0.284, 0], ["Br", "8q", 0.1884, 0.136, 0.5]], "relaxed_in": "r²SCAN+U (U = 1 eV on Ce)", "starting_structure": "a calculated one from the Alexandria database"}, "values": {"refractive_index_at_long_wavelengths": 1.7, "electronic_permittivity": 2.89, "refractive_index_at_589_nm": 1.73, "refractive_index_at_589_nm_by_polarisation": {"along a": 1.73, "along b": 1.74, "along c": 1.7}, "birefringence_at_long_wavelengths": 0.038, "birefringence_at_589_nm": 0.042, "abbe_number": 38, "onset_of_direct_absorption_at_1_per_μm_eV": 4.98, "onset_above_band_gap_eV": 0.75, "onset_of_direct_absorption_at_10_per_μm_eV": 5.87, "direct_absorption_at_589_nm_per_μm": 0, "efficiency_of_an_ideal_solar_cell_0.5_μm_thick_by_direct_absorption_percent": 0.0}, "ground_state": {"method": "r²SCAN+U", "program": "dft", "energy_above_hull_meV_per_atom": 50, "magnetic_order": "antiferromagnetic", "kind_of_order_is_decided_in_this_method": false}, "notes_on_the_results": {"notes": ["Every transition is moved up by 2.34 eV, which makes the least direct gap 4.40 eV, as in HSE06. The band gap in HSE06 is 4.23 eV, and without phonons nothing is absorbed between the two.", "The transition across r²SCAN+U's least direct gap is forbidden or nearly so: its Kane energy 2|p|²/m is under 0.01 eV. The first transition at that point whose mean Kane energy is 1 eV or more lies 3.04 eV higher.", "Direct absorption that is under 1 per μm, but can still matter in a thick piece, begins at the least direct gap of 4.40 eV.", "Some polarisation reaches 1 per μm at 4.97 eV, and at 5.69 eV all of them do, a spread of 0.72 eV. By axis, it is first reached at 4.99 eV along a, 4.97 eV along b and 5.69 eV along c.", "Up to 11 eV, the mean ε₂, smoothed by 0.1 eV, has peaks of 0.35 at 5.2 eV, 0.82 at 6.0 eV, 3.5 at 7.7 eV and 4.5 at 9.1 eV.", "The shift exceeds the gap that it corrects, so the strength of the absorption near the edge is uncertain. Where that absorption is strong, the index is uncertain too, even at long wavelengths. In a magnet one shift for all transitions is crude, and those within an ion's own shell, which colour many such crystals, are missing. r²SCAN+U misplaces the f levels of Ce, so the transitions from or to them are unreliable.", "The remaining notes are on the crystal's structure and ground state.", "The magnetic order is undecided, since the lowest states are too close to rank with confidence.", "The gap depends on the order: in r²SCAN+U and on the same k-points, another state, with a net moment of 2.0 μB per formula unit, has a gap that is 0.14 eV narrower."]}, "run_times": {"this_property": ["HSE06 single point with band energies (20 atoms, 16 k-points, bands at 4 k-points, spin-polarised): 7.5 min on 32 vCPUs (Intel Xeon).", "r²SCAN+U single point with independent-particle optics, 2 runs (20 atoms, 48 k-points, spin-polarised): 31 s (1 k-point for the optics, 91 empty bands) and 28 min (181 empty bands, k·p interpolation between the k-points) on 16 vCPUs (Intel Xeon).", "Together these used 12 vCPU-hours."]}}